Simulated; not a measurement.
{"formula": "CsLiNpBr6", "space_group": "P-31c", "property": "refractive index and optical absorption", "method": {"name": "r²SCAN+rVV10 by independent particles, moved to HSE06's gap, without excitons, local fields, phonons or spin–orbit coupling", "program": "dft", "known_error": "We have no test on magnets, and in our tests on 54 other crystals with direct gaps over 1.2 eV, it missed the refractive index measured below the gap by 3% on average."}, "notes": ["In a magnet one shift for all transitions is crude, and those within an ion's own shell, which colour many such crystals, are missing. With Np, spin–orbit coupling could lower the edge by anything from almost nothing to about 1.2 eV, and no value from this spectrum is corrected for that. If p, d or f levels of Np form a band edge, spin–orbit coupling mixes them, which can brighten a weak or forbidden transition, though not one that parity forbids, and can shrink the spread between polarisations. r²SCAN+rVV10 misplaces the f levels of Np, so the transitions from or to them are unreliable.", "Spin–orbit coupling, which is left out, splits a partly filled f shell, and may change the gap and this spectrum markedly.", "The onsets share the error of HSE06's gap. We have no test on such magnets, and in our tests on four magnetic dioxides of actinides HSE06 missed the measured gap by 0.3 eV on average.", "The remaining notes are on the crystal's structure and ground state.", "A partly filled 5f shell has several states in r²SCAN, and a calculation can end in one that is up to 0.1 eV per atom above the lowest, with another gap and another ranking of the magnetic orders.", "The ground state's moments on neptunium are the spins alone, without the orbital moments that spin–orbit coupling brings. The real moments on neptunium, and their order, may be quite different, or they may vanish.", "r²SCAN puts the filled 5f levels of neptunium too high and the empty ones too low, so the real gap may be much wider than r²SCAN's, as it was by 1.5 to 2 eV in our tests of three dioxides.", "With spin–orbit coupling a gap in r²SCAN+rVV10 is usually too narrow, so it needn't be nearer the real one than the gap without.", "r²SCAN+rVV10 can choose the wrong magnetic order, or give one to a crystal that really has none."], "caution": "Some of these results are doubtful; see the notes after them.", "values": {"refractive_index_at_long_wavelengths": 1.73, "electronic_permittivity": 3.0, "refractive_index_at_589_nm": 1.77, "refractive_index_at_589_nm_by_polarisation": {"across c": 1.78, "along c": 1.76}, "birefringence_at_long_wavelengths": 0.011, "birefringence_at_589_nm": 0.016, "abbe_number": 23, "onset_of_direct_absorption_at_1_per_μm_eV": 3.25, "onset_above_band_gap_eV": 0.01, "onset_of_direct_absorption_at_10_per_μm_eV": 3.93, "direct_absorption_at_589_nm_per_μm": 0, "efficiency_of_an_ideal_solar_cell_0.5_μm_thick_by_direct_absorption_percent": 1.3}, "structure": {"cell": {"a": 7.022, "c": 16.347}, "sites": [["Cs", "2b", 0, 0, 0], ["Li", "2c", "1/3", "2/3", 0.25], ["Np", "2d", "2/3", "1/3", 0.25], ["Br", "12i", -0.0032, 0.3598, 0.6531]], "relaxed_in": "r²SCAN+rVV10", "starting_structure": "a calculated one from the Alexandria database"}, "ground_state": {"method": "r²SCAN+rVV10", "program": "dft", "energy_above_hull_meV_per_atom": 55, "magnetic_order": "antiferromagnetic", "kind_of_order_is_decided_in_this_method": false}, "notes_on_the_results": {"notes": ["Every transition is moved up by 1.49 eV, which makes the least direct gap 3.25 eV, as in HSE06. That is also its band gap, to within 0.02 eV.", "The transition across r²SCAN+rVV10's least direct gap is forbidden or nearly so: its Kane energy 2|p|²/m is under 0.01 eV. The first transition at that point whose mean Kane energy is 1 eV or more lies 2.70 eV higher.", "Some polarisation reaches 1 per μm at 3.25 eV, but from 3.40 to 3.81 eV none does, and only at 3.82 eV do they all. By axis, it is first reached at 3.25 eV across c and 3.82 eV along c. In between, the strongest absorption falls back to 0.00 per μm, at 3.73 eV.", "Up to 10 eV, the mean ε₂, smoothed by 0.1 eV, has peaks of 0.99 at 4.0 eV, 1.1 at 5.0 eV, 3.7 at 6.2 eV and 2.9 at 7.8 eV.", "A weaker band lies below the main absorption, and the onset at 1 per μm may be either's.", "The remaining notes are on the crystal's structure and ground state.", "The ground state's band edges weren't searched for again with spin–orbit coupling, so its gap with that may be too wide."]}, "run_times": {"this_property": ["HSE06 single point with band energies, 2 runs (36 atoms, 9 k-points, bands at 3 k-points, spin-polarised): 22 to 54 min each on 32 vCPUs (Intel Xeon).", "PBEsol+U single point, 2 runs (36 atoms, 4 k-points, spin-polarised): 44 to 58 s each on 4 vCPUs (Intel Xeon).", "PBEsol+U single point, 5 runs (36 atoms, 4 k-points, spin-polarised): 1.7 to 4.5 min each on 16 vCPUs (Intel Xeon), summing to 13 min.", "PBEsol+U search for the lowest filling of the orbitals (36 atoms, 4 k-points, spin-polarised, light settings): 17 min on 16 vCPUs (Intel Xeon).", "PBEsol+U single point, with its SCF unconverged, 7 runs (36 atoms, 4 k-points, spin-polarised): 7.8 to 11 min each on 4 vCPUs (Intel Xeon), summing to 62 min.", "r²SCAN+rVV10 single point with independent-particle optics (36 atoms, 48 k-points, 280 empty bands, k·p interpolation between the k-points, spin-polarised): 42 min on 32 vCPUs (Intel Xeon).", "r²SCAN+rVV10 single point with independent-particle optics (36 atoms, 48 k-points, 1 k-point for the optics, 124 empty bands, spin-polarised): 15 min on 16 vCPUs (Intel Xeon).", "Together these used 79 vCPU-hours."]}}